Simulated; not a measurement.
{"formula": "YMn8Fe4", "space_group": "Cm", "property": "Bader charges", "method": {"name": "r²SCAN, with Bader's analysis of the density", "program": "our DFT code", "known_error": "In our tests on over 100 crystals, our DFT code's and VASP's mean charges of an element differed by 0.01 e in the median, and by about 0.3 e at most, in perchlorates, where our DFT code's match a calculation with all the electrons."}, "notes": ["Sites are numbered by element in the order of the structure's list, and are given only where an element's atoms differ by 0.05 e or more.", "A Bader charge is not an oxidation state: in a salt it's usually smaller, and in an alloy it also counts how the atoms share the space.", "Our own script averages the atoms' charges, and gives any maximum of the density on a bond between two like atoms of a non-metal or metalloid to those atoms.", "Electrons between the atoms, as in an electride, count as an atom's unless the density has a maximum there.", "The remaining notes are on the crystal's structure and ground state.", "r²SCAN puts the magnetic metals Cr, Fe and Co too low in energy beside many of their compounds, so one that has been made can seem unstable, most of all where that element is among its competing phases.", "r²SCAN can give a metal moments that are too large, or that the real one lacks, and can choose the wrong order.", "r²SCAN's large moments on Mn made several metals' volumes over 5% too large in our tests."], "values": {"mean_charges_e": {"Y": 1.65, "Mn": 0.06, "Fe": -0.54}, "charges_of_unlike_sites_e": {"Mn1": 0.17, "Mn2": 0.12, "Mn3": -0.07, "Mn4": 0.17, "Mn5": -0.02, "Mn6": 0.02, "Mn7": 0.15, "Mn8": -0.03, "Fe1": -0.5, "Fe2": -0.58}, "mean_basin_volumes_Å3": {"Y": 14.9, "Mn": 14.1, "Fe": 14.5}}, "structure": {"cell": {"a": 12.396, "b": 4.834, "c": 8.734, "beta": 134.78}, "sites": [["Y", "2a", 0, 0, 0], ["Mn", "2a", 0.0006, 0, 0.6451], ["Mn", "2a", 0.0126, 0, 0.3712], ["Mn", "2a", 0.2847, 0, 0.7947], ["Mn", "2a", 0.3554, 0, 0.3706], ["Mn", "2a", 0.507, 0, 0.8043], ["Mn", "2a", 0.5086, 0, 0.2376], ["Mn", "2a", 0.6392, 0, 0.654], ["Mn", "2a", 0.7244, 0, 0.2389], ["Fe", "4b", 0.2546, 0.2443, 0.0152], ["Fe", "4b", 0.2612, 0.2508, 0.5286]], "relaxed_in": "r²SCAN", "starting_structure": "a calculated one from the Materials Project"}, "ground_state": {"method": "r²SCAN", "program": "our DFT code", "energy_above_hull_meV_per_atom": 66, "magnetic_order": "ferrimagnetic"}, "notes_on_the_results": {"notes": ["The remaining notes are on the crystal's structure and ground state.", "The crystal's relaxation began in space group I4/mmm with 13 atoms in the primitive cell, and didn't keep that symmetry."]}, "run_times": {"this_property": ["Our DFT code, r²SCAN single point with Bader charges (13 atoms, 640 k-points, spin-polarised): 3.0 min on 16 vCPUs (AMD EPYC)."]}}